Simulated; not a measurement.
{"series": "Binding of F⁻, to give Zr(IV) with n × fluoride, at a net charge of +4 − n", "what_changes": "the number of ligands, n", "about": "These values are gathered from the members' own records, and the series may have further members that aren't given here. A pair of members is compared in the methods that have both. The methods disagree on it if two put it in opposite orders, each by more than any stated margin, and it's otherwise too close to tell if one is within that margin. Signs are counted likewise. A percentage is null where the mean size is within the margin. Agreement between methods doesn't show that they're right.", "quantities": [{"quantity": "log₁₀ K of binding, with 12 outer waters", "methods_and_checks": ["Single points in def2-TZVPD and SMD water, with any CCSD(T) in a local approximation (DLPNO) and near its basis limit, on B3LYP-D4's structures and vibrations of the lowest forms that a learned potential proposed, at 25 °C. Any CCSD(T) has ωB97M-V's outer waters. All methods share their arrangements, which scatter by about 6 kJ/mol a solute, so small differences between members may be chance. Against 553 binding constants that were measured, or follow from measured constants, ωB97M-V's values with 12 outer waters were 2.5 powers of ten off on average (50% of their mean size), with a mean error of +1.8. The other methods' average misses were: PBE0-D3(BJ) 3.3, r²SCAN-D4 2.9, CCSD(T) 2.5 (on 131). Between like-charged cases that differ only in the ion or the ligand, the 2741 changes were off by 67% of their measured mean size, and 92% of the 1754 of a power of ten or more had the right sign. Within one oxidation state, the 2708 changes were off by 67% of their measured mean size, and 92% of the 1736 of a power of ten or more had the right sign. The check of ωB97M-V, whose marks were 2 powers of ten, 50% and 85%, was missed."], "members": [{"member": "n = 1", "note": "[Zr(H₂O)₈]⁴⁺ + F⁻ ⇌ [ZrF(H₂O)₇]³⁺ + H₂O.", "ωB97M-V": 10.4, "PBE0-D3(BJ)": 10.0, "r²SCAN-D4": 10.2, "CCSD(T)": 13.2}, {"member": "n = 2", "note": "[ZrF(H₂O)₇]³⁺ + F⁻ ⇌ [ZrF₂(H₂O)₆]²⁺ + H₂O.", "ωB97M-V": 8.8, "PBE0-D3(BJ)": 8.8, "r²SCAN-D4": 8.4, "CCSD(T)": 11.0}, {"member": "n = 3", "note": "[ZrF₂(H₂O)₆]²⁺ + F⁻ ⇌ [ZrF₃(H₂O)₅]⁺ + H₂O.", "ωB97M-V": 3.0, "PBE0-D3(BJ)": 2.1, "r²SCAN-D4": 2.4, "CCSD(T)": 4.6}, {"member": "n = 4", "note": "[ZrF₃(H₂O)₅]⁺ + F⁻ ⇌ [ZrF₄(H₂O)₄] + H₂O.", "ωB97M-V": 6.8, "PBE0-D3(BJ)": 7.4, "r²SCAN-D4": 7.4, "CCSD(T)": 8.6}, {"member": "n = 5", "note": "[ZrF₄(H₂O)₄] + F⁻ ⇌ [ZrF₅(H₂O)]⁻ + 3 H₂O.", "ωB97M-V": 3.0, "PBE0-D3(BJ)": 6.7, "r²SCAN-D4": 3.2, "CCSD(T)": 5.6}, {"member": "n = 6", "note": "[ZrF₅(H₂O)]⁻ + F⁻ ⇌ [ZrF₆]²⁻ + H₂O.", "ωB97M-V": 4.0, "PBE0-D3(BJ)": 3.5, "r²SCAN-D4": 3.5, "CCSD(T)": 5.0}, {"member": "n = 7", "note": "[ZrF₆]²⁻ + F⁻ ⇌ [ZrF₇]³⁻.", "ωB97M-V": -4.3, "PBE0-D3(BJ)": -6.7, "r²SCAN-D4": -4.8}], "agreement": {"margin": 0.5, "all methods": {"on_each_member's_sign": {"agree": 7, "disagree": 0}, "on_each_pair's_order": {"agree": 18, "disagree": 1, "too_close_to_tell": 2}}, "PBE0-D3(BJ) against ωB97M-V": {"on_each_member's_sign": {"agree": 7, "disagree": 0}, "on_each_pair's_order": {"agree": 19, "disagree": 1, "too_close_to_tell": 1}, "mean_difference": 0.0143, "mean_absolute_difference_as_percent_of_the_mean_size": 21.1, "mean_absolute_difference_in_changes_between_members_as_percent_of_their_mean_size": 36.6}, "r²SCAN-D4 against ωB97M-V": {"on_each_member's_sign": {"agree": 7, "disagree": 0}, "on_each_pair's_order": {"agree": 19, "disagree": 0, "too_close_to_tell": 2}, "mean_difference": -0.2, "mean_absolute_difference_as_percent_of_the_mean_size": 7.4, "mean_absolute_difference_in_changes_between_members_as_percent_of_their_mean_size": 8.9}, "CCSD(T) against ωB97M-V": {"on_each_member's_sign": {"agree": 6, "disagree": 0}, "on_each_pair's_order": {"agree": 12, "disagree": 1, "too_close_to_tell": 2}, "mean_difference": 2.0, "mean_absolute_difference_as_percent_of_the_mean_size": 33.3, "mean_absolute_difference_in_changes_between_members_as_percent_of_their_mean_size": 21.7}}}, {"quantity": "log₁₀ K of binding, with no outer waters", "methods_and_checks": ["Single points in def2-TZVPD and SMD water, with any CCSD(T) in a local approximation (DLPNO) and near its basis limit, on B3LYP-D4's structures and vibrations of the lowest forms that a learned potential proposed, at 25 °C. Each species' form was chosen by ωB97M-V, allowing for outer waters, and so needn't be its lowest without them, or in another method. Against 553 binding constants that were measured, or follow from measured constants, ωB97M-V's values with no outer waters were 9.3 powers of ten off on average (185% of their mean size), with a mean error of +9.3. The other methods' average misses were: PBE0-D3(BJ) 10.0, r²SCAN-D4 10.1, LC-ωPBE-D3(BJ) 10.4, CCSD(T) 9.1 (on 188). Between like-charged cases that differ only in the ion or the ligand, the 2741 changes were off by 121% of their measured mean size, and 93% of the 1754 of a power of ten or more had the right sign. Within one oxidation state, the 2708 changes were off by 120% of their measured mean size, and 93% of the 1736 of a power of ten or more had the right sign. The check of ωB97M-V, whose marks were 2 powers of ten, 50% and 85%, was missed."], "members": [{"member": "n = 1", "note": "[Zr(H₂O)₈]⁴⁺ + F⁻ ⇌ [ZrF(H₂O)₇]³⁺ + H₂O.", "ωB97M-V": 27.4, "PBE0-D3(BJ)": 27.6, "r²SCAN-D4": 29.3, "LC-ωPBE-D3(BJ)": 26.3, "CCSD(T)": 30.2}, {"member": "n = 2", "note": "[ZrF(H₂O)₇]³⁺ + F⁻ ⇌ [ZrF₂(H₂O)₆]²⁺ + H₂O.", "ωB97M-V": 27.2, "PBE0-D3(BJ)": 27.3, "r²SCAN-D4": 28.7, "LC-ωPBE-D3(BJ)": 26.3, "CCSD(T)": 29.4}, {"member": "n = 3", "note": "[ZrF₂(H₂O)₆]²⁺ + F⁻ ⇌ [ZrF₃(H₂O)₅]⁺ + H₂O.", "ωB97M-V": 21.5, "PBE0-D3(BJ)": 21.7, "r²SCAN-D4": 23.0, "LC-ωPBE-D3(BJ)": 20.7, "CCSD(T)": 23.1}, {"member": "n = 4", "note": "[ZrF₃(H₂O)₅]⁺ + F⁻ ⇌ [ZrF₄(H₂O)₄] + H₂O.", "ωB97M-V": 21.8, "PBE0-D3(BJ)": 21.7, "r²SCAN-D4": 22.8, "LC-ωPBE-D3(BJ)": 20.9, "CCSD(T)": 23.7}, {"member": "n = 5", "note": "[ZrF₄(H₂O)₄] + F⁻ ⇌ [ZrF₅(H₂O)]⁻ + 3 H₂O.", "ωB97M-V": 22.5, "PBE0-D3(BJ)": 24.6, "r²SCAN-D4": 22.8, "LC-ωPBE-D3(BJ)": 24.5, "CCSD(T)": 25.1}, {"member": "n = 6", "note": "[ZrF₅(H₂O)]⁻ + F⁻ ⇌ [ZrF₆]²⁻ + H₂O.", "ωB97M-V": 16.2, "PBE0-D3(BJ)": 16.0, "r²SCAN-D4": 16.8, "LC-ωPBE-D3(BJ)": 15.7, "CCSD(T)": 17.2}, {"member": "n = 7", "note": "[ZrF₆]²⁻ + F⁻ ⇌ [ZrF₇]³⁻.", "ωB97M-V": -2.1, "PBE0-D3(BJ)": -3.7, "r²SCAN-D4": -1.2, "LC-ωPBE-D3(BJ)": -4.3}], "agreement": {"margin": 0.5, "all methods": {"on_each_member's_sign": {"agree": 7, "disagree": 0}, "on_each_pair's_order": {"agree": 17, "disagree": 0, "too_close_to_tell": 4}}, "PBE0-D3(BJ) against ωB97M-V": {"on_each_member's_sign": {"agree": 7, "disagree": 0}, "on_each_pair's_order": {"agree": 19, "disagree": 0, "too_close_to_tell": 2}, "mean_difference": 0.1, "mean_absolute_difference_as_percent_of_the_mean_size": 3.2, "mean_absolute_difference_in_changes_between_members_as_percent_of_their_mean_size": 10.9}, "r²SCAN-D4 against ωB97M-V": {"on_each_member's_sign": {"agree": 7, "disagree": 0}, "on_each_pair's_order": {"agree": 17, "disagree": 0, "too_close_to_tell": 4}, "mean_difference": 1.1, "mean_absolute_difference_as_percent_of_the_mean_size": 5.6, "mean_absolute_difference_in_changes_between_members_as_percent_of_their_mean_size": 6.5}, "LC-ωPBE-D3(BJ) against ωB97M-V": {"on_each_member's_sign": {"agree": 7, "disagree": 0}, "on_each_pair's_order": {"agree": 19, "disagree": 0, "too_close_to_tell": 2}, "mean_difference": -0.629, "mean_absolute_difference_as_percent_of_the_mean_size": 6.1, "mean_absolute_difference_in_changes_between_members_as_percent_of_their_mean_size": 12.5}, "CCSD(T) against ωB97M-V": {"on_each_member's_sign": {"agree": 6, "disagree": 0}, "on_each_pair's_order": {"agree": 13, "disagree": 0, "too_close_to_tell": 2}, "mean_difference": 2.02, "mean_absolute_difference_as_percent_of_the_mean_size": 8.9, "mean_absolute_difference_in_changes_between_members_as_percent_of_their_mean_size": 16.7}}}, {"quantity": "the product's shortest bond from the centre to that ligand, in Å", "methods_and_checks": ["B3LYP-D4 in C-PCM water, with no outer waters. Each species' form was chosen by ωB97M-V, allowing for outer waters, and so needn't be its lowest without them, or in another method."], "members": [{"member": "n = 1", "note": "In [ZrF(H₂O)₇]³⁺.", "B3LYP-D4": 1.95}, {"member": "n = 2", "note": "In [ZrF₂(H₂O)₆]²⁺.", "B3LYP-D4": 1.966}, {"member": "n = 3", "note": "In [ZrF₃(H₂O)₅]⁺.", "B3LYP-D4": 1.981}, {"member": "n = 4", "note": "In [ZrF₄(H₂O)₄].", "B3LYP-D4": 2.008}, {"member": "n = 5", "note": "In [ZrF₅(H₂O)]⁻.", "B3LYP-D4": 1.981}, {"member": "n = 6", "note": "In [ZrF₆]²⁻.", "B3LYP-D4": 2.033}, {"member": "n = 7", "note": "In [ZrF₇]³⁻.", "B3LYP-D4": 2.084}]}]}